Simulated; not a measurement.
{"formula": "CuAlGeS4", "space_group": "I-4", "property": "point defect", "of": {"defect": "Sb on Ge's site"}, "method": {"name": "r²SCAN supercell at one k-point, searched from several starting structures in PBEsol, corrected for its size, and set against HSE06's band edges", "program": "VASP 6.6.1, with our DFT code for the band edges and the permittivity, and pydefect 0.10.1 for the correction"}, "notes": ["Charges from +1 to −1 were calculated, in a supercell of 56 atoms whose images lie 10.7 Å apart. There, at one mean-value k-point, away from Γ, VASP relaxed eleven defect structures with PBEsol, and then, with r²SCAN, the best at each charge that the defect held. A relaxation stops, often at its first step in the second functional, once it is predicted to gain under 4 meV more in the first or 8 meV in the second, and that gain is counted. One that runs out of steps may have up to 50 meV left. The size correction (after Kumagai and Oba) uses a static permittivity of 7.8 to 9.2 by axis.", "The remaining notes are on the crystal's structure and ground state.", "r²SCAN puts Cu's and Ag's filled d levels too high, so such a compound's gap is typically 0.6 to 1.1 eV too narrow, and can close."], "caution": "Some of these results are doubtful; see the notes after them.", "values": {"host_band_gap_eV": 2.97, "stable_charges": [1, 0, -1], "transition_levels": [{"charges": "+1/0", "above_valence_band_eV": 1.36, "below_conduction_band_eV": 1.61}, {"charges": "0/-1", "above_valence_band_eV": 1.73, "below_conduction_band_eV": 1.24}], "formation_energy_with_fermi_level_at_valence_band_top_eV": {"+1": -0.06, "0": 1.31, "-1": 3.04}, "formation_energy_with_fermi_level_in_mid_gap_eV": 1.31, "growth_for_these_energies": {"favours_the_defect": "most", "chemical_potentials_from_elements_at_0_K_eV": {"Sb": -0.7, "Ge": -1.13}, "in_equilibrium_with": ["solid GeS₂ from the Materials Project", "solid Sb₂S₃ from the Materials Project", "solid CuAl₅S₈ from the Materials Project", "solid Cu₃GeS₄ from Alexandria"]}, "unpaired_electrons": {"+1": 0, "0": 1, "-1": 0}, "capture_of_a_carrier": {"charge_before": 1, "captures": "electron", "zero_phonon_line_eV": 1.61, "relaxation_energy_eV": 0.45, "mean_phonon_energy_meV": 42, "huang_rhys_factor": 10.6, "classical_barrier_to_nonradiative_capture_eV": 0.75, "emission_peak_if_radiative_eV": 1.16, "emission_width_at_300_K_eV": 0.4}}, "structure": {"cell": {"a": 5.338, "c": 10.031}, "sites": [["Cu", "2a", 0, 0, 0], ["Al", "2b", 0, 0, 0.5], ["Ge", "2c", 0, 0.5, 0.25], ["S", "8g", 0.2452, 0.2498, 0.3719]], "relaxed_in": "r²SCAN", "starting_structure": "a calculated one, made by putting other elements into a structure from the Materials Project or the Crystallography Open Database and relaxing it with the learned potential PET-OMat"}, "ground_state": {"method": "r²SCAN", "program": "our DFT code", "energy_above_hull_meV_per_atom": 0, "magnetic_order": "none"}, "notes_on_the_results": {"notes": ["Aligned by the mean electrostatic potential, HSE06's valence-band top lies 0.67 eV below r²SCAN's, and its conduction-band bottom 0.23 eV above r²SCAN's, whose gap is 2.08 eV with the supercell's settings. Unless it is said below, a deep level stays put while those edges move, so its depth changes by that edge's shift.", "At a charge of +1, it has 4 S at 2.39 Å, where Ge had 4 S at 2.23 Å. At a charge of 0, with one unpaired electron and 81% of the atoms' spin on four S and one Sb, it has 4 S at 2.47 to 2.51 Å, where Ge had 4 S at 2.23 Å. At a charge of −1, it has 4 S at 2.53 to 2.65 Å, where Ge had 4 S at 2.23 Å, and lies 0.3 Å off the site.", "At a charge of +1 the defect can capture an electron from the conduction-band bottom, which frees 1.61 eV. The atoms then move, by 2.6 amu^½ Å in mass-weighted distance, and give 0.45 eV to phonons, so the emission peaks at 1.16 eV. Of that relaxation, 0.07 eV is the correction for the cell's size, mostly for the ions' polarisation beyond it. The motion and its forces are only those within the cell. By the forces that set off that motion, the phonons' mean energy is 42 meV, and so the Huang–Rhys factor is 11. That makes the band 0.33 eV wide at half its height in the cold, and 0.40 eV at 300 K. The two states' parabolas cross 0.75 eV up, which is the classical barrier to capture without light. Any error in HSE06's gap passes into these energies. Stiff modes rule the phonons' mean energy, so the Huang–Rhys factor is a lower bound. The electron is taken from its band's edge, though by this method it first traps itself in this crystal, by perhaps 0.16 eV, which would lower the zero-phonon line by as much. In our tests in GaN, this method's emission peaks were 0.15 to 0.9 eV too low.", "With the Fermi level less than 0.06 eV above the valence-band top its energy is below zero, so it would form until it had pushed the Fermi level back.", "Only the nearest neighbours are listed, so longer bonds may be left out. HSE06 often makes so wide a gap too narrow, by a few tenths of an eV or, in the widest, by over 2 eV, so levels may lie further from one edge or both than is given, and one just inside the true gap may be missed. The edges' error also passes into the formation energies of charged states, and of those with a shallow or localised carrier."], "on_the_method": {"known_error": "Twenty donors' levels were 0.15 eV from measured ones on average, but the seven deeper than 0.1 eV were 0.4 off and the worst 1.4; formation energies were 0.5 eV off for Schottky and Frenkel pairs, nearly all in halides, and a like calculation of neutral oxygen vacancies was 0.8 eV off."}}, "run_times": {"this_property": ["Our DFT code, r²SCAN single point (7 atoms, 75 k-points): 5 s on 4 vCPUs (AMD EPYC).", "Our DFT code, HSE06 single point with band energies (7 atoms, 75 k-points, bands at 5 k-points): 46 s on 16 vCPUs (AMD EPYC).", "Our DFT code, r²SCAN single point with band energies (7 atoms, 128 k-points, bands at 4 k-points): 8 s on 4 vCPUs (Intel Xeon).", "Our DFT code, r²SCAN DFPT Γ-point phonons, permittivity and Born charges with their ground state (7 atoms, 5×5×5 k-mesh, further k-points of its own for the field's response): 20 s on 16 vCPUs (AMD EPYC).", "pydefect, finite-size charge corrections, 11 runs: 2 to 3 s each on 4 vCPUs (AMD EPYC), summing to 27 s.", "Its runs, timed or not, include those on the perfect crystal, and any on an element, but not those behind its hull of competing phases."]}}